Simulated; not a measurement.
{"formula": "USi3", "space_group": "Pm-3m", "property": "relaxed structure and ground state", "method": {"name": "B3LYP", "program": "dft", "in_general": "The crystal is relaxed with density functional theory in a plane-wave PAW code, using B3LYP, a hybrid functional that was fitted to molecules, with a fifth of exact exchange, with spin. DFT starts from a learned potential's guess (PET-MAD or PET-OMat) where that lies near the starting structure, and from the starting structure too where the guess goes far. A few collinear magnetic orders are tried wherever a moment survives, and the relaxation keeps the starting symmetry unless such an order lowers it. All this is at 0 K, for perfectly ordered crystals, without zero-point energy, spin–orbit coupling, a Hubbard U or long-range dispersion forces. Here r²SCAN relaxes each crystal first and searches its magnetic orders. B3LYP then relaxes it again on a coarser k-mesh, and its energy is corrected to the usual mesh by the change that r²SCAN shows between the two. In HSE06, where we tested it, that leaves an error of about 2 meV per atom in an insulator, and up to 20 in a metal. Where both functionals give a crystal no moments and a gap of over 0.15 eV, and r²SCAN shows that the coarser mesh displaces its structure, that is corrected in the same way.", "caveats": ["Elemental U has several states of the f electrons in B3LYP, and we haven't checked that the lowest is found. So a formation energy is less sure than usual.", "The moments on uranium are the spins alone, without the orbital moment, which opposes the spin and is usually as large or larger. The real moments on uranium, and their order, may be quite different, and in many such metals they vanish."]}, "notes": ["The moments on uranium are the spins alone, without the orbital moment, which opposes the spin and is usually as large or larger. The real moments on uranium, and their order, may be quite different, and in many such metals they vanish.", "Uranium has no stable isotope, so this crystal is radioactive.", "B3LYP began from r²SCAN's result, and ran on a coarser k-mesh. Its energy is corrected to the usual mesh by the change that r²SCAN shows between the two, which in a metal leaves it uncertain by 5 to 20 meV per atom.", "Elemental U has several states of the f electrons in B3LYP, and we haven't checked that the lowest is found. So a formation energy is less sure than usual."], "values": {"volume_Å3_per_atom": 17.44, "density_g_per_cm3": 7.67, "formation_energy_eV_per_atom": -0.157, "band_gap_eV": 0.0, "magnetic_order": "antiferromagnetic", "net_spin_moment_μB_per_formula_unit": 0.0, "largest_atomic_spin_moment_μB": 1.57}, "structure": {"cell": {"a": 4.116}, "sites": [["U", "1a", 0, 0, 0], ["Si", "3c", 0, 0.5, 0.5]], "relaxed_in": "B3LYP", "starting_structure": "a measured one from the Crystallography Open Database", "before_relaxation": {"space_group": "Pm-3m", "cell": {"a": 4.036}, "sites": [["U", "1a", 0, 0, 0], ["Si", "3c", 0, 0.5, 0.5]]}}, "measured": ["Measured at an unlisted temperature: a = 4.036 Å (Fiz.-Khim. Splavov Tugoplavkikh Soedin. Toriem Uranom, page 123, 1972; COD 1539619). The relaxed volume is 6.1% larger."], "notes_on_the_results": {"notes": ["Relaxed USi₃: space group Pm-3m, 4 atoms in the primitive cell, 17.44 Å³ per atom, 7.67 g/cm³", "Neighbours: U has 12 Si at 2.91 Å [cuboctahedron]. Si has 4 U at 2.91 Å and 8 Si at 2.91 Å [cuboctahedron].", "Formation energy: −0.157 eV per atom, from α-U (space group Cmcm) and Si (space group Fd-3m).", "Magnetism: antiferromagnetic, with no net moment. Spins are opposed in 1/3 of the U–U pairs at 4.12 Å and in 2/3 at 5.82 Å. The spins form alternating (100) layers, 4.1 Å apart. The moments within atomic spheres, whose radii are about 0.4 of each atom's shortest bond and so grow with it, are U ±1.56; Si ±0.03 and 0.00 μB. This order is the lowest that a search in r²SCAN found from five collinear starts. In r²SCAN itself, the best order with opposed spins lies 34 meV per U below parallel spins.", "This order strains the crystal by up to 0.5%, which is averaged out in the structure above.", "r²SCAN had relaxed the crystal to 16.31 Å³ per atom.", "Band gap (B3LYP): none, so it is a metal."]}, "run_times": {"this_calculation": ["r²SCAN single point, 15 runs: from 3 s (4 atoms, 500 k-points, light settings) to 44 s (8 atoms, 600 k-points, spin-polarised) on 4 vCPUs, summing to 3.8 min.", "r²SCAN relaxation, 3 runs (4 atoms, 4 steps): from 26 s (3,456 k-points) to 38 s (686 k-points, spin-polarised) on 4 vCPUs (AMD EPYC), summing to 97 s.", "r²SCAN relaxation (8 atoms, 294 k-points, spin-polarised, 5 steps): 29 s on 16 vCPUs (AMD EPYC).", "B3LYP single point, 3 runs: from 48 s (4 atoms, 432 k-points) to 6.9 min (8 atoms, 216 k-points, spin-polarised) on 16 vCPUs (AMD EPYC), summing to 14 min.", "PBEsol+U single point, 4 runs (8 atoms, 18 k-points, spin-polarised): 5 to 9 s each on 4 vCPUs (Intel Xeon), summing to 31 s.", "PBEsol+U search for the lowest filling of the orbitals (8 atoms, 18 k-points, spin-polarised, light settings): 4 s on 4 vCPUs (Intel Xeon).", "B3LYP relaxation, 2 runs: 2.3 min (4 atoms, 432 k-points, 5 steps) and 20 min (8 atoms, 216 k-points, spin-polarised, 7 steps) on 16 vCPUs (Intel Xeon).", "Together these used 10 vCPU-hours."]}}